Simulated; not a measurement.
{"formula": "NbCrP", "space_group": "P-62m", "property": "electric field gradients and quadrupole couplings", "method": {"name": "r²SCAN", "program": "dft", "known_error": "In our tests on 74 crystals, none a known magnet or with a U, 83 quadrupole couplings lay typically 10% from the measured ones, but small ones can be far off, and in four salts with nearly degenerate d orbitals Fe's Mössbauer splittings were mostly 1.6 to 3 times too large."}, "notes": ["The gradients are for atoms at rest. Vzz is the tensor's principal value of largest size. A coupling is the size of eQVzz/h, for the isotope's tabulated quadrupole moment Q (Stone, IAEA, INDC(NDS)-0833, 2021). A site's number counts its element's sites in the structure's order.", "The gradients are those of the magnetic state, whose order, uneven filling of the orbitals or slight distortion can give a site a gradient or an asymmetry that the structure's symmetry forbids. Where it makes a site's atoms differ, the largest is given. An NQR line leaves out the hyperfine field of that order, which would split it.", "The remaining notes are on the crystal's structure and ground state.", "r²SCAN puts the magnetic metals Cr, Fe and Co too low in energy beside many of their compounds, so one that has been made can seem unstable, most of all where that element is among its competing phases.", "r²SCAN can give a metal moments that are too large, or that the real one lacks, and can choose the wrong order."], "caution": "Some of these results are doubtful; see the notes after them.", "structure": {"cell": {"a": 6.364, "c": 3.507}, "sites": [["Nb", "3f", 0.4113, 0, 0], ["Cr", "3g", 0.7542, 0, 0.5], ["P", "1a", 0, 0, 0], ["P", "2d", "1/3", "2/3", 0.5]], "relaxed_in": "r²SCAN", "starting_structure": "a calculated one from the Open Quantum Materials Database"}, "values": {"sites": {"Nb": {"Vzz_1e21_V_per_m2": -4.58, "asymmetry": 0.27, "Vzz_axis": "at right angles to c (towards a neighbouring P)", "isotope": "93Nb", "quadrupole_coupling_size_MHz": 35.5, "highest_NQR_line_MHz": 5.87}, "Cr": {"Vzz_1e21_V_per_m2": -0.78, "asymmetry": 0.34, "isotope": "53Cr", "quadrupole_coupling_size_MHz": 2.85, "highest_NQR_line_MHz": 1.45}, "P1": {"Vzz_1e21_V_per_m2": -1.92, "asymmetry": 0.09}, "P2": {"Vzz_1e21_V_per_m2": -0.87, "asymmetry": 0.58}}}, "ground_state": {"method": "r²SCAN", "program": "dft", "energy_above_hull_meV_per_atom": 25, "magnetic_order": "antiferromagnetic"}, "notes_on_the_results": {"notes": ["By Löwdin's projections, Nb's d orbitals hold 4.48 electrons, and dxy + dx²−y² − (dxz + dyz)/2 − dz² is −0.09, with z along the axis of Vzz. These counts move charge from anions to cations, so they compare only between sites with like neighbours, and to about 0.03 electron. A positive imbalance makes Vzz more positive, but uneven p orbitals, which aren't counted, often outweigh it.", "At Cr, P1 and P2, a coarser mesh of k-points may change the gradient by up to a quarter, or by 0.04 × 10²¹ V/m² where it is small.", "The remaining notes are on the crystal's structure and ground state.", "The crystal lies 25 meV per atom above another structure of this formula, one from the Materials Project in space group Pnma.", "A non-collinear magnetic order, of which none was calculated, is likely to be lower.", "In its magnetic order, a distortion strains the crystal by up to 0.3% and shifts atoms by up to 0.03 Å, which is averaged out in the structure that is given."]}, "run_times": {"this_property": ["r²SCAN single point with electric field gradients, 2 runs (18 atoms, spin-polarised): 1.7 min (360 k-points) and 3.5 min (728 k-points) on 16 vCPUs (AMD EPYC).", "r²SCAN single point (18 atoms, 480 k-points, spin-polarised): 3.3 min on 16 vCPUs (AMD EPYC).", "Together these used 2.3 vCPU-hours."]}}